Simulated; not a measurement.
{"formula": "In2O3", "space_group": "Ia-3", "property": "core-level binding energy in X-ray photoemission", "of": {"line": "O 1s"}, "method": {"name": "HSE06 without the valence electrons' spin–orbit coupling, with a core electron taken out of one atom in a supercell of 40 atoms, and the valence electrons relaxed (ΔSCF)", "program": "dft", "known_error": "In our tests without moments, this calculation in HSE06 missed 25 measured lines of B to Ti by 0.45 eV on average, mostly on the low side."}, "notes": ["The hole leaves the supercell charged. The DFT code adds 0.60 eV for its periodic images, with the electrons' permittivity of 4.3 that it gives in r²SCAN.", "Counted from the valence band's top, an energy tells as much of that top as of the atom's charge, and a spectrum that is counted from the Fermi level would lie higher.", "The energies are the calculation's own, with no measured line to set their scale. In the supercell, the DFT code's search for a lower state of the electrons was off. Satellites, vibrations and surfaces are left out.", "The remaining notes are on the crystal's structure and ground state.", "The gap of an oxide of Zn, Cd, In or tetravalent Sn in r²SCAN is often half the real one."], "structure": {"cell": {"a": 10.158}, "sites": [["In", "8a", 0, 0, 0], ["In", "24d", 0.2839, 0, 0.25], ["O", "48e", 0.0954, 0.1402, 0.6321]], "relaxed_in": "r²SCAN", "starting_structure": "a measured one from the Crystallography Open Database"}, "values": {"binding_energy_from_the_valence_band_top_eV": 526.4, "counted_from": "the valence band's top"}, "measured": ["The measured binding energy of the core level of its O atoms is 527.28 eV, for the 1s line, counted from the valence band's top, at room temperature, by x-ray photoemission, on a film (Gassenbauer et al., Physical Review B, 2006)."], "ground_state": {"method": "r²SCAN", "program": "dft", "energy_above_hull_meV_per_atom": 0, "magnetic_order": "none"}, "notes_on_the_results": {"notes": ["The same calculation in plain r²SCAN gives 527.80 eV. Part of that difference is the core's own, and alike in all of the element's crystals."]}, "run_times": {"this_property": ["HSE06 single point (40 atoms, 3×3×3 k-mesh): 45 s on 16 vCPUs (AMD EPYC).", "r²SCAN DFPT permittivity and Born charges with their ground state (40 atoms, 32 k-points, 32-point k-mesh for the density and further k-points of its own for the field's response): 72 s on 16 vCPUs (AMD EPYC).", "pydefect, image-charge correction: 2 s on 4 vCPUs (AMD EPYC).", "HSE06 ΔSCF core-level binding energy from a ground state and a spin-polarised core-hole run (40 atoms, 3×3×3 k-mesh): 15 min on 32 vCPUs (AMD EPYC).", "r²SCAN single point (40 atoms, 3×3×3 k-mesh): 13 s on 4 vCPUs (AMD EPYC).", "r²SCAN ΔSCF core-level binding energy from a ground state and a spin-polarised core-hole run (40 atoms, 3×3×3 k-mesh): 76 s on 16 vCPUs (AMD EPYC).", "Together these used 9.0 vCPU-hours."]}}